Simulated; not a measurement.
{"formula": "CaLaAu2", "space_group": "P2_1/m", "property": "optical response and colour of a metal", "method": {"name": "r²SCAN", "program": "dft", "known_error": "In our tests on 21 metals, its reflectance near 633 nm missed the measured one by 4 percentage points in the median, but by 19 to 28 in copper, TiN and AuAl₂, and in an earlier test by 38 in VN."}, "notes": ["The spectrum is that of independent particles, without local fields or spin–orbit coupling. The free electrons' damping isn't calculated, but taken as 0.1 eV. The transitions between bands are smeared by 0.1 eV, and their lifetimes, which would smooth peaks and dips, are left out.", "A reflectance is a flat surface's at normal incidence, and the colour is that of its mirror reflection in daylight. They and ε are means over polarisations. The film is free-standing and has that mean ε, and the sunlight is AM1.5G. The sphere is far smaller than the wavelength, and a value for a range is a mean over photon energy. The dip is the lowest clear local minimum from 390 to 750 nm, and its place is only rough.", "r²SCAN puts the filled d bands of Au too high, so any transitions from them begin too low, in a true metal by some tenths of an eV. r²SCAN misplaces the f levels of La, so the transitions from or to them are unreliable.", "The lowest plasmon is taken as the first energy at which ε₁ rises through zero with an ε₂ under 2, or under 5 if that zero is sharp. The strongest peak of energy loss can lie far higher. Over 8 eV ε₁ often grazes zero, so the plasmon can be many eV wide, and another zero could have counted. Its energy hasn't been tested against measurement."], "caution": "The crystal's structure or ground state is in some doubt; see the notes after the results.", "structure": {"cell": {"a": 5.847, "b": 4.781, "c": 7.568, "beta": 90.87}, "sites": [["Ca", "2e", 0.1432, 0.25, 0.184], ["La", "2e", 0.354, 0.25, 0.6882], ["Au", "2e", 0.6472, 0.25, 0.0389], ["Au", "2e", 0.8491, 0.25, 0.537]], "relaxed_in": "r²SCAN", "starting_structure": "a guess, made by putting other elements into another crystal's structure, and relaxing or resizing it with learned potentials"}, "values": {"unscreened_plasma_energy_of_free_electrons_eV": 3.29, "least_unscreened_plasma_energy_over_polarisations_eV": 2.97, "polarisation_of_plasmon_and_onset": "in the direction in which the crystal conducts best", "lowest_plasmon_eV": 11.16, "interband_onset_eV": null, "reflectance_percent": {"450 nm": 30, "550 nm": 56, "633 nm": 60, "650 nm": 60}, "permittivity_at_633_nm": {"ε1": -6.8, "ε2": 11}, "dip_in_reflectance": {"wavelength_nm": 440, "reflectance_percent": 30}, "interband_ε2": {"0.5 eV": 73, "0.75 eV": 48, "1 eV": 28, "1.25 eV": 22, "1.5 eV": 18, "2 eV": 10, "3 eV": 7.6, "5 eV": 5.8}, "plasmonic_quality_−ε1/ε2_at_633_nm": 0.63, "colour_CIELAB": {"L*": 78, "a*": -1, "b*": 25, "C*": 25}, "sunlight_absorbed_by_an_opaque_piece_percent": 41, "daylight_through_a_10_nm_film_percent": 47, "width_of_hyperbolic_range_eV": 0.0, "absorption_of_a_small_sphere_in_water_um2_per_um3": {"400 to 700 nm": 30, "700 to 1350 nm": 6.7}, "mean_interband_ε2_from_800_to_2500_nm": 35}, "ground_state": {"method": "r²SCAN", "program": "dft", "energy_above_hull_meV_per_atom": 0, "magnetic_order": "none"}, "notes_on_the_results": {"notes": ["The free electrons' plasma energy is 3.29 eV (3.5 along b, 3.4 at 15° from c and 3.0 at 16° from a). The plasmon is given for light polarised in the direction in which the crystal conducts best. That polarisation's ε₁ first rises through zero at 2.66 eV, but with an ε₂ of 4.4 that is too damped to count as a plasmon. With such a loss a zero counts only if its width is under a fifth of its energy, and this one's width is 0.85 eV. The lowest zero that is sharp, or has little loss, is the plasmon at 11.16 eV.", "Up to 8 eV, the mean ε₂ of the transitions between bands has local peaks of 8.2 at 3.2 eV and 6.1 at 5.5 eV. For light polarised in the direction in which the crystal conducts best, the ε₂ of the transitions between bands is already over 1 at 0.3 eV, the lowest energy that is looked at, so no onset is given. A clear window, in which it stays under 1 just above the plasmon, is looked for only where the plasmon lies under 5 eV.", "At 633 nm, by axis, ε is −8.9 + 11i at 15° from c, −8.3 + 10i along b and −3.3 + 11i at 15° from a. Depending on the polarisation, the reflectance runs from 51 to 65%, a contrast of 13 points by the unrounded values.", "Between 0.5 and 5 eV, a small sphere of it in water absorbs with its most prominent peak at 2.44 eV, where its cross-section for each volume is 46 μm² per μm³ and ε is −2.4 + 4.5i for the polarisation that absorbs most. By 5 eV that cross-section has risen further, to 57. The sphere's plasmon needs ε₁ near −3.5 and a small ε₂.", "From 5.48 eV to 6.72 eV, ε₁ is negative for one polarisation and positive for another, and that is the widest of several such stretches. But to count as hyperbolic it has to be larger in size than ε₂ in both, and no such range is 0.05 eV wide. Within that stretch it comes nearest at 6.21 eV, where ε is −0.82 + 4.8i at 21° from a and 0.74 + 4.4i at 20° from c.", "The remaining notes are on the crystal's structure and ground state.", "Learned potentials relaxed some other structures of this formula and put them higher, and DFT didn't calculate them, so one may still be lower."]}, "run_times": {"this_property": ["r²SCAN single point with independent-particle optics (8 atoms, 288 k-points, 72-point k-mesh for the optics, 153 bands, k·p interpolation between the k-points): 2.7 min on 4 vCPUs (Intel Xeon)."]}}